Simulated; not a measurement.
{"formula": "HfV2O7", "space_group": "Pa-3", "property": "orbital make-up of the electronic states", "method": {"name": "r²SCAN, with Löwdin's projections of the states", "program": "our DFT code", "known_error": "In our tests on 61 crystals, our DFT code and VASP agreed within 0.05 eV on a centre and 1 point on a share nine times in ten, but another choice of orbitals often changes a share by 10 to 60% of itself, and typically moves a centre by 0.1 eV, or by 0.3 for an early metal's d and 0.7 for a metal's p."}, "notes": ["Our DFT code projects the states on free atoms' orbitals, made orthogonal by Löwdin's method, and our own script averages over energy, so counts and shares are approximate.", "A shell's centre is the mean energy of the middle 80% of its filled states, over all its element's atoms, and its marks are the means around their 10% and 90% points. Its count includes its share of the bonds, so a formally empty shell has one too.", "What a shell has below the lowest energy that is counted, as in the 2s bands of N, O and F, is left out, so its count can be short.", "Energies are from the valence-band top, and states are counted down to −12 eV. A shell may have gaps between its marks, so its centre is a mean and needn't be a level. Weight in a distant band can pull a mark far out, and the centre too.", "The shares of the highest filled and the lowest empty state are means over any states that are degenerate with them. Those within 0.3 eV can differ, since a flatter band nearby can outweigh that state.", "The rest of the states lies in shells that aren't named, such as most elements' outer s, or in no orbital, as between the atoms. Most metals' empty p shells aren't projected on, so their neighbours' counts and shares take in part of that weight.", "These states are calculated without spin–orbit coupling, which would split Hf 5d.", "The remaining notes are on the crystal's structure and ground state.", "In our tests on thirteen oxides of pentavalent V, the gap in r²SCAN was from 13% narrower than the measured one to 30% wider, and more often wider."], "structure": {"cell": {"a": 8.874}, "sites": [["Hf", "4a", 0, 0, 0], ["V", "8c", 0.3854, 0.3854, 0.3854], ["O", "4b", 0.5, 0.5, 0.5], ["O", "24d", 0.0634, 0.704, 0.4079]], "relaxed_in": "r²SCAN", "starting_structure": "a calculated one from the Materials Project"}, "values": {"filled_shells": {"Hf 5d": {"electrons_per_atom": 1.6, "centre_eV": -2.97, "lower_mark_eV": -4.1, "upper_mark_eV": -1.2}, "V 3d": {"electrons_per_atom": 2.9, "centre_eV": -3.12, "lower_mark_eV": -4.2, "upper_mark_eV": -1.8}, "O 2p": {"electrons_per_atom": 4.8, "centre_eV": -1.99, "lower_mark_eV": -4.0, "upper_mark_eV": -0.3}}, "shares_within_0.3_eV_of_the_valence_band_top_percent": {"O 2p": 97, "V 3d": 1, "the rest": 1}, "shares_within_0.3_eV_of_the_conduction_band_bottom_percent": {"V 3d": 70, "Hf 5d": 14, "O 2p": 14, "the rest": 2}, "shares_of_the_highest_filled_state_percent": {"O 2p": 98, "V 3d": 1, "the rest": 1}, "shares_of_the_lowest_empty_state_percent": {"V 3d": 72, "Hf 5d": 18, "O 2p": 9, "the rest": 1}}, "ground_state": {"method": "r²SCAN", "program": "our DFT code", "energy_above_hull_meV_per_atom": 0, "magnetic_order": "none"}, "run_times": {"this_property": ["Our DFT code, r²SCAN single point with density of states (40 atoms, 3×3×3 k-mesh, 7×7×7 k-mesh for the density of states): 28 s on 16 vCPUs (AMD EPYC)."]}}